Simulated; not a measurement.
{"property": "migration barrier of a dopant or an impurity", "host": "Ag", "host_structure": "fcc", "guest": "Si", "defect": "Si on a site of Ag, paired with a vacancy of Ag", "definition": "The highest point of the lowest path that was found on which the guest can travel without end in at least one direction, counted from the defect's lowest form (a form is a relaxed local minimum). As for diffusion in equilibrium, the path needn't pass through that form, though a guest that starts there has to get out of it first. Only paths on which the vacancy stays within 4.2 Å of the guest's site count, so the path has any way that the vacancy needs round the guest as well as their exchange. It leaves out the energy to form the vacancy.", "method": "Plane-wave PAW DFT in our DFT code, on the host's r²SCAN lattice, with the supercell fixed and all atoms free. Forms were relaxed from many starts and joined by climbing-image elastic bands, in r²SCAN at 420 eV, in 108 sites with 2×2×2 k-points. In all it took 7 relaxations and 8 bands in r²SCAN. r²SCAN's barrier is from single points on the deciding structures, at 520 eV with 4×4×4 k-points. It has no spin polarisation. There is no zero-point, thermal, spin–orbit or added dispersion term.", "known_errors": "r²SCAN missed 10 measured activation energies of solutes in Cu and Al by 0.23 eV on average (at worst 0.56 too low). No other host was checked. The search can miss a lower form or path. A second one, with other random starts and twice the effort, moved 3 of 97 barriers by over 0.1 eV. VASP, on the same structures, came within 0.02 eV of 18 r²SCAN barriers of closed-shell defects in hosts with a gap, on average, and 0.11 at worst.", "migration_barrier_eV": {"r2SCAN": 0.41}, "r2SCAN_barrier_is_for_travel": "in all three dimensions", "highest_hop_in_which_the_guest_moves": {"top_over_the_lowest_form_eV": {"r2SCAN": 0.41}, "top_over_its_own_lower_end_in_r2SCAN_as_relaxed_eV": 0.45}, "diffusion_by_thermal_vacancies": {"about": "The activation energy is the formation energy, less the binding (positive if they attract), plus the migration barrier, all in r²SCAN.", "r2SCAN_vacancy_formation_eV": 0.86, "r2SCAN_binding_of_the_lowest_pair_eV": 0.12, "r2SCAN_activation_energy_eV": 1.15}, "directions": {"about": "These are r²SCAN's as relaxed, and those by extent count from form A. Directions and planes are in the conventional cell, and stand for their equivalents, which together may span more dimensions than one path does. All but the lowest had a lighter search, and so are upper bounds.", "r2SCAN_barriers_by_extent_of_travel_eV": {"in all three dimensions": 0.45}}, "path": {"about": "Structures and energies here are r²SCAN's as relaxed, before the final single points, and energies count from form A. A letter stands for all of a form's copies by symmetry, and a hop may be taken either way. Up to five of the lowest forms are listed, with those on the path. Other atoms than those named may lie well off their sites.", "forms": {"A": {"r2SCAN_energy_eV": 0.0, "is": "Si on a site of Ag, with a site of Ag empty 2.9 Å from its own. Nearest to the guest are 11 Ag at 2.80 to 2.88 Å."}, "B": {"r2SCAN_energy_eV": 0.0, "is": "Si on a site of Ag, with a site of Ag empty 4.1 Å from its own. Nearest to the guest are 12 Ag at 2.84 to 2.90 Å."}}, "hops": [{"hop": 1, "between": ["A", "A"], "largest_moves": "Si by 2.9 Å", "r2SCAN_energies_along_it_eV": [0.0, 0.1, 0.29, 0.45, 0.43, 0.29, 0.1, 0.0], "is_the_highest": true}, {"hop": 2, "between": ["A", "A"], "largest_moves": "Ag by 2.7 Å", "r2SCAN_energies_along_it_eV": [0.0, 0.08, 0.24, 0.39, 0.33, 0.24, 0.08, 0.0]}], "a_sequence_of_hops_that_repeats": [1, 2], "at_the_highest_saddle": "Nearest to the guest are 4 Ag at 2.53 Å."}, "r2SCAN_as_relaxed_by_sites_in_the_supercell_eV": {"108": 0.45}, "structures": {"about": "The cells are the host's r²SCAN ones. The atoms are those within 4.5 Å of the guest, in Å from it, as r²SCAN relaxed them. The saddle needn't lie beside the lowest form.", "space_group": "Fm-3m (225)", "conventional_cell_ang": [[4.104, 0.0, 0.0], [0.0, 4.104, 0.0], [0.0, 0.0, 4.104]], "supercell_ang": [[0.0, -12.311, 0.0], [-12.311, 0.0, 0.0], [0.0, 0.0, -12.311]], "lowest_form": ["Si 0.00 0.00 0.00", "Ag -2.02 0.04 -1.94", "Ag -2.02 0.04 1.94", "Ag -0.04 2.02 -1.94", "Ag -0.04 2.02 1.94", "Ag 2.02 -2.02 0.00", "Ag 0.00 -2.03 2.03", "Ag 2.03 0.00 2.03", "Ag 2.03 0.00 -2.04", "Ag 0.00 -2.03 -2.04", "Ag -2.03 -2.04 0.00", "Ag 2.04 2.03 0.00", "Ag -0.01 0.01 4.10", "Ag -0.01 0.01 -4.10", "Ag -4.12 0.02 0.00", "Ag -0.02 4.12 0.00", "Ag 0.00 -4.13 0.00", "Ag 4.13 0.00 0.00"], "highest_saddle": ["Si 0.00 0.00 0.00", "Ag -1.02 -1.02 2.09", "Ag -1.02 -1.02 -2.09", "Ag 1.02 1.02 2.08", "Ag 1.02 1.02 -2.09", "Ag -0.97 -3.02 0.00", "Ag -3.02 -0.97 0.00", "Ag 0.98 3.02 0.00", "Ag 3.02 0.97 0.00", "Ag -3.06 1.03 -2.04", "Ag -3.06 1.03 2.04", "Ag 1.03 -3.06 2.04", "Ag 1.03 -3.06 -2.04", "Ag -1.03 3.06 2.04", "Ag -1.03 3.06 -2.04", "Ag 3.06 -1.03 2.04", "Ag 3.06 -1.03 -2.04", "Ag -3.05 3.05 0.00", "Ag 3.05 -3.05 0.00", "Ag -1.04 1.04 4.13", "Ag 1.04 -1.04 4.13", "Ag -1.04 1.04 -4.13", "Ag 1.04 -1.04 -4.13"]}, "warnings_in_any_run_including_those_set_aside": {"cutoff_below_recommended": "The cutoff of 420 eV is below the recommended 500 eV."}, "run_times": ["a stretch of the search, which is many r²SCAN relaxations and elastic bands, in our DFT code (107 atoms): 4,192 s on 32 vCPUs (AMD EPYC).", "r²SCAN single point, at the higher cutoff and on the finer mesh, in our DFT code, 3 runs (107 atoms): 389 to 433 s each on 16 vCPUs (AMD EPYC).", "r²SCAN relaxation and single point of a cell without the pair, in our DFT code, 3 runs (107 to 108 atoms): 594 to 624 s each on 16 vCPUs (AMD EPYC)."]}